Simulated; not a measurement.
{"formula": "Y2NiPdO6", "space_group": "P2_1/c", "property": "dielectric response", "method": {"name": "r²SCAN+U (U = 2.4 eV on Ni) finite displacements for the vibrations and the Born charges, by forces and Berry phases, and HSE06 perturbation theory for the electronic permittivity, at 0 K, in its magnetic order", "program": "dft", "known_error": "In our tests of this method on magnetic insulators in which HSE06 gave a value, most of them with a U, the electronic permittivity was typically 5% from the measured one (12 crystals, whose mean errors reached 10%), and the static one typically 7% (15, many measured at room temperature, whose mean errors reached 21%)."}, "notes": ["Perturbation theory here doesn't take r²SCAN with spin, so the electronic permittivity is HSE06's, on the same structure.", "The indices and the reflectance, at normal incidence, hold well below the gap and above the vibrations, and the polarisability is by Clausius and Mossotti's relation. A single permittivity is a mean over directions, and the single index and the reflectance follow from the mean electronic permittivity. The principal indices are listed lowest first, and the birefringence is their spread.", "Tensors have x along a and y in the plane of a and b, and a Born tensor is that of the atom at its site's listed position, with a row for each direction of the field. An element's sites are numbered in the structure's order.", "The listed frequencies are harmonic, at Γ and transverse, with each degenerate set given once. Stability away from Γ wasn't calculated.", "The remaining notes are on the crystal's structure and ground state.", "In our tests on oxides of divalent Mn or Ni, the gap in r²SCAN with a U was mostly too narrow, by up to 1.8 eV.", "r²SCAN+U can choose the wrong magnetic order, or give one to a crystal that really has none."], "structure": {"cell": {"a": 5.266, "b": 5.668, "c": 9.22, "beta": 124.71}, "sites": [["Y", "4e", 0.2261, 0.0774, 0.7492], ["Ni", "2a", 0, 0, 0], ["Pd", "2d", 0.5, 0, 0.5], ["O", "4e", 0.1304, 0.1909, 0.442], ["O", "4e", 0.2568, 0.6972, 0.4399], ["O", "4e", 0.371, 0.044, 0.2512]], "relaxed_in": "r²SCAN+U (U = 2.4 eV on Ni)", "starting_structure": "a calculated one from the Alexandria database"}, "values": {"static_permittivity": 15.6, "electronic_permittivity": 5.86, "ionic_permittivity": 9.79, "refractive_index": 2.42, "principal_refractive_indices": [2.384, 2.409, 2.465], "birefringence": 0.081, "reflectance_below_the_gap": 0.172, "electronic_polarisability_Å3_per_formula_unit": 16.7, "static_permittivity_tensor": [[16.0, 0, -0.1], [0, 14.4, 0], [-0.1, 0, 16.5]], "electronic_permittivity_tensor": [[5.8, 0, 0.03], [0, 6.08, 0], [0.03, 0, 5.69]], "born_charges_e": [{"site": "Y", "mean": 3.94, "tensor": [[4.03, 0.2, 0.31], [0.35, 4.09, 0.1], [-0.17, 0.58, 3.69]]}, {"site": "Ni", "mean": 2.28, "tensor": [[2.12, 0.32, -0.43], [-0.35, 2.47, 0.1], [0.46, 0.31, 2.25]]}, {"site": "Pd", "mean": 2.7, "tensor": [[2.62, 0.35, 0.38], [-0.25, 2.77, -0.14], [-0.51, -0.19, 2.7]]}, {"site": "O1", "mean": -2.13, "tensor": [[-2.46, 0.43, -0.15], [0.57, -2.16, 0.18], [-0.12, -0.08, -1.76]]}, {"site": "O2", "mean": -2.18, "tensor": [[-1.93, -0.64, -0.44], [-0.37, -2.92, -0.58], [-0.22, -0.29, -1.7]]}, {"site": "O3", "mean": -2.12, "tensor": [[-2.02, 0.35, 0.3], [0.43, -1.64, 0.23], [0.53, 0.2, -2.7]]}], "infrared_active_frequencies_cm-1": [87, 142, 150, 166, 167, 180, 185, 188, 208, 236, 249, 251, 253, 264, 280, 281, 301, 319, 322, 398, 414, 436, 459, 480, 483, 499, 524, 545, 551, 567, 570, 580, 599], "permittivity_that_each_adds": [0.0, 0.12, 0.66, 0.01, 0.01, 1.57, 1.81, 0.04, 0.53, 0.15, 0.49, 0.02, 0.42, 0.45, 0.28, 0.08, 0.13, 0.02, 0.1, 0.43, 0.02, 0.03, 0.31, 0.08, 0.59, 0.19, 0.0, 0.02, 0.47, 0.37, 0.01, 0.33, 0.05], "other_optical_frequencies_cm-1": [132, 141, 150, 157, 177, 221, 265, 274, 282, 316, 330, 348, 411, 413, 443, 463, 466, 510, 544, 553, 560, 583, 595, 597], "highest_polar_longitudinal_frequency_cm-1": 668}, "ground_state": {"method": "r²SCAN+U", "program": "dft", "energy_above_hull_meV_per_atom": 4, "magnetic_order": "antiferromagnetic"}, "notes_on_the_results": {"notes": ["Of the 9.79 that the ions add to the mean permittivity, 1.81 comes from the vibration at 185 cm⁻¹ (kinetic energy 56% Y, 18% Pd, 15% O and 11% Ni) and 1.57 from that at 180 cm⁻¹ (54% Y, 21% Pd, 13% O and 12% Ni). The lowest vibration that adds 0.1 or more is at 142 cm⁻¹ (66% Y, 16% Ni and 11% Pd), and adds 0.12. The polar vibrations' mean frequency, weighted by what each adds and taken over inverse squares, is 225 cm⁻¹.", "The lowest optical vibration's kinetic energy is 56% Y, 23% O and 17% Pd, and the highest one's 84% O and 16% Pd.", "The structure's symmetry forbids piezoelectricity.", "For comparison, the crystal was relaxed again and calculated wholly in PBEsol, with a U of 6.2 eV on Ni. Its volume there is 1.2% smaller. Its gap on the k-mesh is then 1.59 eV. That gives a mean electronic permittivity of 6.90 and a static one of 17.0, with the lowest vibration at 81 cm⁻¹. That relaxation, and any run in PBEsol with phonons or Berry phases, count in this record's times, but not in its values."]}, "run_times": {"this_property": ["r²SCAN+U finite-difference Γ-point phonons with their ground state (40 atoms, 36 k-points, spin-polarised): 34 min on 16 vCPUs (AMD EPYC).", "r²SCAN+U single point with Berry-phase polarisation, 31 runs (40 atoms, 80 k-points, spin-polarised): 26 s to 3.5 min each on 16 vCPUs, summing to 56 min.", "HSE06 single point (40 atoms, 12 k-points, spin-polarised): 88 s on 16 vCPUs (AMD EPYC).", "HSE06 DFPT permittivity and Born charges with their ground state (40 atoms, 12 k-points, further k-points of its own for the field's response, spin-polarised): 11 min on 32 vCPUs (AMD EPYC).", "PBEsol+U single point, 2 runs (40 atoms, spin-polarised): 15 s (24 k-points) and 28 s (96 k-points) on 16 vCPUs (AMD EPYC).", "PBEsol+U relaxation (40 atoms, 24 k-points, spin-polarised, 6 steps): 29 s on 16 vCPUs (AMD EPYC).", "PBEsol+U single point with band energies, 3 runs (40 atoms, 96 k-points, spin-polarised): from 44 s (bands at 10 k-points) to 65 s (bands at 72 k-points) on 16 vCPUs (AMD EPYC), summing to 2.8 min.", "PBEsol+U DFPT Γ-point phonons, permittivity and Born charges with their ground state (40 atoms, 36 k-points, further k-points of its own for the field's response, spin-polarised): 17 min on 16 vCPUs (AMD EPYC).", "Together these used 36 vCPU-hours."]}}